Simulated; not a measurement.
{"formula": "TiPdSi", "space_group": "Pnma", "property": "plasma frequency and Fermi velocity", "method": {"name": "r²SCAN", "program": "The DFT code and BoltzTraP2 26.3.1", "known_error": "In our tests on 28 metals, its plasma frequencies missed the measured ones by 13% in the median and were mostly too high, most of all in the magnets Fe and FeSn, at 1.7 and 2.6 times the measured."}, "notes": ["BoltzTraP2 interpolated the bands from 1344 irreducible k-points. The sums over the Fermi surface are at 300 K, without spin–orbit coupling. The plasma frequency is Drude's, unscreened. All electrons are taken to have one mean free path λ, which isn't calculated. Correlations that make electrons heavier are left out."], "caution": "Some of these results are doubtful; see the notes after them.", "values": {"plasma_frequency_eV": 1.04, "rms_fermi_velocity_1e5_m_per_s": 2.26, "resistivity_times_mean_free_path_1e-16_ohm_m2": 107, "lowest_plasma_frequency_eV": 0.95, "highest_plasma_frequency_eV": 1.17, "resistivity_times_mean_free_path_along_best_axis_1e-16_ohm_m2": 88.9, "resistivity_times_mean_free_path_along_worst_axis_1e-16_ohm_m2": 123}, "structure": {"cell": {"a": 6.336, "b": 3.767, "c": 7.388}, "sites": [["Ti", "4c", 0.0293, 0.25, 0.1764], ["Pd", "4c", 0.1453, 0.25, 0.5623], ["Si", "4c", 0.2549, 0.25, 0.8741]], "relaxed_in": "r²SCAN", "starting_structure": "a calculated one from the Materials Project"}, "ground_state": {"method": "r²SCAN", "program": "dft", "energy_above_hull_meV_per_atom": 0, "magnetic_order": "none"}, "notes_on_the_results": {"notes": ["The plasma frequency is 1.17 eV along b, 1.00 along c and 0.95 along a, with a root mean square of 1.04.", "The resistivity times λ is 88.9 × 10⁻¹⁶ Ω m² along b, 117 along c and 123 along a, with a harmonic mean of 107.", "In this method it has few carriers, whose number rests on a slight overlap of the bands, so these figures are only rough."]}, "run_times": {"this_property": ["r²SCAN single point with band energies, 8 runs (12 atoms, 270 k-points): from 8 s (bands at 84 k-points) to 41 s (bands at 672 k-points) on 16 vCPUs (AMD EPYC), summing to 2.7 min.", "BoltzTraP2, band interpolation and Boltzmann transport, 4 runs (12 atoms): from 2 s (6 bands, 84 irreducible k-points) to 9 s (8 bands, 1,344 irreducible k-points) on 4 vCPUs (AMD EPYC), summing to 18 s.", "Together these used 45 vCPU-minutes."]}}